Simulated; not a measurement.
{"formula": "CuAu2F8", "space_group": "P2_1/c", "property": "surface energy and band edges", "of": {"face": "(0 0 1)", "termination": "half a plane of Au2F6, with F at 0.23 Å beneath it as cut"}, "method": {"name": "r²SCAN on a slab, with HSE06 for the band edges that are marked so", "program": "dft", "known_error": "Magnets with a gap are untested, and on ten faces of other crystals ionisation energies were on average 0.8 eV too low in r²SCAN and 0.4 eV off in HSE06, and up to 1.7 and 1.1 too low."}, "notes": ["The slab was started in the crystal's magnetic order, and no other was tried at the face.", "The moments are sizes, for each element's outermost atoms, however deep those lie. Each is within a sphere whose radius is about 0.4 of its atom's shortest bond, so a change in that bond at the face changes the value by that alone.", "The cut leaves half of one plane on each side, and a face that ends in a whole plane can have very different values.", "The cut breaks 3.5 Cu–F (2.25 Å) bonds per nm², besides 3.5 Au–F (2.76 Å) contacts, for the two new faces together.", "The slab's atoms weren't shaken in DFT, so any distortion that orders the orbitals at the face may have been missed. In our tests with a U on six faces whose ions have a choice of orbitals, shaking lowered two surface energies, by 12 and 23%.", "The slab is bare and stoichiometric. A learned potential (PET-OMat) chose its cut and starting positions, from which r²SCAN relaxed it, with its middle held. A reconstruction may have been missed.", "The values leave out spin–orbit coupling.", "The remaining notes are on the crystal's structure and ground state.", "r²SCAN can choose the wrong magnetic order, or give one to a crystal that really has none."], "caution": "The crystal's structure or ground state is in some doubt; see the notes after the results.", "structure": {"cell": {"a": 5.31, "b": 10.902, "c": 7.626, "beta": 136.75}, "sites": [["Cu", "2a", 0, 0, 0], ["Au", "4e", 0.2328, 0.1828, 0.7615], ["F", "4e", 0.082, 0.0273, 0.7944], ["F", "4e", 0.0829, 0.726, 0.2478], ["F", "4e", 0.3722, 0.1626, 0.2281], ["F", "4e", 0.4506, 0.5909, 0.7426]], "relaxed_in": "r²SCAN", "starting_structure": "a guess, made by putting other elements into another crystal's structure, and relaxing or resizing it with learned potentials", "slab": {"atoms": 66, "thickness_A": 15.7, "surface_cell": {"a": 5.31, "b": 10.9, "gamma": 90.0}}}, "values": {"surface_energy_J_per_m2": 0.19, "ionisation_energy_eV": 8.15, "electron_affinity_eV": 7.15, "ionisation_energy_hse06_eV": 9.9, "electron_affinity_hse06_eV": 6.1, "gap_at_face_eV": 1.01, "tensile_surface_stress_averaged_over_directions_N_per_m": 0.0, "outer_atoms_move_out_from_slab_middle_A": {"Au": -0.05, "F": {"least": -0.07, "greatest": 0.06}}, "moment_within_spheres_of_topmost_atoms_μB": {"Cu": 0.75}, "their_moment_within_spheres_in_the_crystal_μB": {"Cu": 0.77}}, "ground_state": {"method": "r²SCAN", "program": "dft", "energy_above_hull_meV_per_atom": 0, "magnetic_order": "ferromagnetic"}, "notes_on_the_results": {"notes": ["The remaining notes are on the crystal's structure and ground state.", "Without a U, the gap in r²SCAN of a compound with moments on an open d shell can be several times too narrow."]}, "run_times": {"this_property": ["The learned potential PET-OMat, first guess at the structure, which DFT may not use (22 atoms): 16 s on 4 vCPUs (AMD EPYC).", "The learned potential PET-OMat, screening and relaxations of candidate slabs, 4 runs: from 67 s (at most 96 atoms, 1 face) to 9.2 min (at most 96 atoms, 13 faces) on 16 vCPUs, summing to 18 min.", "r²SCAN relaxation in a fixed cell, 6 runs (spin-polarised, cell with vacuum): from 26 s (22 atoms, 16 k-points, 6 steps) to 3.4 min (110 atoms, 10 k-points, 5 steps) on 16 vCPUs (AMD EPYC), summing to 8.2 min.", "r²SCAN single point, 13 runs (spin-polarised): from 7 s (22 atoms, 48 k-points) to 3.4 min (110 atoms, 18 k-points, cell with vacuum) on 16 vCPUs, summing to 11 min.", "r²SCAN single point with band energies, 3 runs (spin-polarised, cell with vacuum): from 1.9 min (66 atoms, 8 k-points, bands at 18 k-points) to 6.0 min (110 atoms, 18 k-points, bands at 22 k-points) on 16 vCPUs (AMD EPYC), summing to 11 min.", "r²SCAN single point with band energies (22 atoms, 24 k-points, bands at 1 k-point, spin-polarised): 26 s on 4 vCPUs (Intel Xeon).", "HSE06 single point with band energies (22 atoms, 24 k-points, bands at 2 k-points, spin-polarised): 64 s on 16 vCPUs (AMD EPYC).", "HSE06 single point, 3 runs (spin-polarised, cell with vacuum): from 1.7 min (22 atoms, 16 k-points) to 12 min (66 atoms, 8 k-points) on 16 vCPUs, summing to 19 min.", "Together these used 18 vCPU-hours.", "These runs were for 3 cuts of its faces together."]}}